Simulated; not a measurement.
{"formula": "MgZnIn", "space_group": "P6_3/mmc", "property": "electric field gradients and quadrupole couplings", "method": {"name": "r²SCAN", "program": "dft", "known_error": "In our tests on 74 crystals, 83 quadrupole couplings of various elements lay typically 10% from the measured ones, and within 25% four times in five, though small ones can be far off."}, "notes": ["The gradients are for atoms at rest. Vzz is the tensor's principal value of largest size. A coupling is the size of eQVzz/h, for the isotope's tabulated quadrupole moment Q (Stone, IAEA, INDC(NDS)-0833, 2021). A site's number counts its element's sites in the structure's order.", "Spin–orbit coupling is left out, which can move the gradients at and beside In. In our tests it moved some heavy elements' by next to nothing, and Bi's in Bi₂Se₃ by over half."], "caution": "Some of these results are doubtful; see the notes after them.", "values": {"sites": {"Mg1": {"Vzz_1e21_V_per_m2": -0.18, "asymmetry": 0.0, "isotope": "25Mg", "quadrupole_coupling_size_MHz": 0.879, "highest_NQR_line_MHz": 0.264}, "Mg2": {"Vzz_1e21_V_per_m2": -0.29, "asymmetry": 0.0, "isotope": "25Mg", "quadrupole_coupling_size_MHz": 1.39, "highest_NQR_line_MHz": 0.418}, "Zn": {"Vzz_1e21_V_per_m2": 0.25, "asymmetry": 0.0, "isotope": "67Zn", "quadrupole_coupling_size_MHz": 0.733, "highest_NQR_line_MHz": 0.22}, "In": {"Vzz_1e21_V_per_m2": 14.1, "asymmetry": 0.0, "Vzz_axis": "along c", "isotope": "115In", "quadrupole_coupling_size_MHz": 263, "highest_NQR_line_MHz": 43.8}}}, "structure": {"cell": {"a": 4.702, "c": 12.605}, "sites": [["Mg", "2a", 0, 0, 0], ["Mg", "2b", 0, 0, 0.25], ["Zn", "4f", "1/3", "2/3", 0.1462], ["In", "4f", "1/3", "2/3", 0.6051]], "relaxed_in": "r²SCAN", "starting_structure": "a calculated one from the Alexandria database"}, "ground_state": {"method": "r²SCAN", "program": "dft", "energy_above_hull_meV_per_atom": 93, "magnetic_order": "none"}, "notes_on_the_results": {"notes": ["By Löwdin's projections, In's p orbital along the axis of Vzz holds 0.84 electrons, and the two across it 1.14 each on average. These counts move charge from anions to cations, so they compare only between sites with like neighbours, and to about 0.03 electron. In our tests such counts followed large changes of a gradient, but not always those of about 10%.", "At Mg1, Mg2 and Zn, a coarser mesh of k-points may change the gradient by up to a quarter, or by 0.04 × 10²¹ V/m² where it is small."]}, "run_times": {"this_property": ["r²SCAN single point with electric field gradients (12 atoms, 980 k-points): 11 s on 16 vCPUs (Intel Xeon).", "r²SCAN single point with electric field gradients (12 atoms, 484 k-points): 27 s on 4 vCPUs (Intel Xeon).", "r²SCAN single point (12 atoms, 484 k-points): 41 s on 4 vCPUs (Intel Xeon).", "Together these used 7.5 vCPU-minutes."]}}